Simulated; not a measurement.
{"formula": "Mg2SnO4", "space_group": "Imma", "property": "Seebeck coefficient against doping and temperature", "of": {"carriers": "holes"}, "method": {"name": "Boltzmann equation at a constant relaxation time, on HSE06's bands with spin–orbit coupling", "program": "The DFT code and BoltzTraP2 26.3.1", "known_error": "In our only tests with gaps over 1 eV in r²SCAN, on three oxides and TiCoSb, whose gaps reach 2.2 eV, it fell short of all 14 measured coefficients, typically by a third. Our tests had bands that were fitted to HSE06's levels at fewer k-points."}, "notes": ["Each mass is that of one parabolic band with as many holes and the same conductivity or Seebeck coefficient.", "The values without an axis are for grains of all orientations side by side.", "While one sign of carrier conducts, the coefficient depends on how the relaxation time changes with energy, and not on its length. The second set of values has scattering in proportion to the density of states, which in doped crystals missed measurements by more, nearly always falling short, and sometimes had the wrong sign.", "Doping only moves the Fermi level in the static crystal's bands, which is crude at 10²¹ per cm³. Phonon drag and polarons are left out, and whether the crystal can be so doped or so heated isn't calculated.", "The remaining notes are on the crystal's structure and ground state.", "The gap in r²SCAN is typically 20 to 30% too narrow, by our tests."], "caution": "Some of these results are doubtful; see the notes after them.", "structure": {"cell": {"a": 6.046, "b": 6.216, "c": 8.596}, "sites": [["Mg", "4c", 0.25, 0.25, 0.25], ["Mg", "4e", 0, 0.25, 0.6371], ["Sn", "4a", 0, 0, 0], ["O", "8h", 0, 0.0181, 0.2357], ["O", "8i", 0.2334, 0.25, 0.0037]], "relaxed_in": "r²SCAN", "starting_structure": "a calculated one from the Materials Project"}, "values": {"net_doping_per_cm3": [1e+18, 1e+19, 1e+20, 1e+21], "seebeck_coefficient_microvolt_per_K": {"300 K": [795, 597, 400, 210], "600 K": [857, 658, 460, 262], "900 K": [884, 686, 488, 289]}, "seebeck_coefficient_with_scattering_by_density_of_states_microvolt_per_K": {"300 K": [652, 455, 264, 122], "600 K": [796, 598, 401, 216], "900 K": [850, 652, 454, 260]}, "seebeck_coefficient_by_axis_microvolt_per_K": {"a": {"300 K": [814, 615, 417, 217], "600 K": [855, 657, 458, 258], "900 K": [875, 676, 478, 278]}, "b": {"300 K": [727, 529, 336, 172], "600 K": [866, 668, 471, 282], "900 K": [933, 734, 536, 342]}, "c": {"300 K": [723, 526, 333, 171], "600 K": [864, 665, 468, 279], "900 K": [924, 726, 528, 333]}}, "conductivity_over_relaxation_time_1e18_per_ohm_m_s": {"300 K": [0.0093, 0.093, 0.92, 8.8], "600 K": [0.0076, 0.076, 0.75, 7.3], "900 K": [0.0064, 0.064, 0.63, 6.2]}, "conductivity_over_relaxation_time_by_axis_1e18_per_ohm_m_s": {"a": {"300 K": [0.022, 0.22, 2.2, 22], "600 K": [0.019, 0.19, 1.9, 19], "900 K": [0.016, 0.16, 1.6, 15]}, "b": {"300 K": [0.0023, 0.023, 0.22, 1.6], "600 K": [0.0015, 0.015, 0.15, 1.4], "900 K": [0.0014, 0.014, 0.14, 1.4]}, "c": {"300 K": [0.0035, 0.035, 0.33, 2.4], "600 K": [0.0022, 0.022, 0.22, 2.1], "900 K": [0.0021, 0.021, 0.21, 2.0]}}, "fermi_level_below_the_valence_band_top_eV": {"300 K": [-0.15, -0.1, -0.04, 0.03], "600 K": [-0.39, -0.27, -0.15, -0.02], "900 K": [-0.63, -0.45, -0.28, -0.09]}, "conductivity_mass_in_electron_masses": {"300 K": [3.0, 3.0, 3.0, 3.2], "600 K": [3.7, 3.7, 3.7, 3.8], "900 K": [4.4, 4.4, 4.4, 4.5]}, "seebeck_mass_in_electron_masses": {"300 K": [10, 10, 10, 10], "600 K": [8.3, 8.3, 8.3, 8.1], "900 K": [6.9, 6.9, 6.9, 6.7]}, "highest_power_factor_over_relaxation_time_1e10_W_per_m_K2_s": {"300 K": 39, "600 K": 50, "900 K": 52}, "doping_at_that_power_factor_per_cm3": {"300 K": 1e+21, "600 K": 1e+21, "900 K": 1e+21}, "seebeck_coefficient_at_that_power_factor_microvolt_per_K": {"300 K": 210, "600 K": 262, "900 K": 289}, "gap_of_these_bands_eV": 4.48}, "ground_state": {"method": "r²SCAN", "program": "dft", "energy_above_hull_meV_per_atom": 10, "magnetic_order": "none"}, "notes_on_the_results": {"notes": ["HSE06's levels were calculated at every k-point. A rough fit to them, from r²SCAN's bands, served only to choose the first of those k-points.", "The bands have a gap of 4.48 eV, against a gap of 3.47 eV in r²SCAN with spin–orbit coupling.", "Within 0.3 eV of their top, the valence bands have maxima at Γ (one valley), at the zone-boundary point k = (0, 0.5, 0.5) (one valley, 0.04 eV lower), at Γ (one valley, 0.05 eV lower) and at a point near k = (0, 0.01, 0.15) (one valley, 0.07 eV lower). Here k is in the reciprocal axes of the conventional cell. Valleys with a barrier of under 15 meV between them count as one. Where two bands cross, the interpolation can make the crossing look like a valley.", "The sums count the calculated bands' states within 1.2 eV of the band edges, with BoltzTraP2's limit on the Fermi function's argument (fd._FD_XMAX) set to 60. For the second set, our script finds the mean squared velocity at each energy in bins of 0.005 meV, on up to eight randomly shifted k-meshes.", "BoltzTraP2 interpolated the bands from 176 k-points that symmetry leaves distinct, and misses further points near the edges by about 1 meV. As a check, the sums were repeated with those further points in the interpolation, with other random shifts. That changes the given tables of Seebeck coefficients and conductivities by 1% or less, with a coefficient's size taken as at least 86 μV/K and at most 500.", "The highest power factor is sought among the dopings of 10¹⁷ to 10²¹ per cm³ that give the coefficient the carriers' own sign, and leave the Fermi level within 0.5 eV of the gap. At 300, 600 and 900 K it is still rising at one of those limits.", "The remaining notes are on the crystal's structure and ground state.", "The crystal lies 10 meV per atom above another structure of this formula, one from Alexandria in space group P4_122."]}, "run_times": {"this_property": ["r²SCAN+SOC single point with band energies, 6 runs (14 atoms, 4×4×4 k-mesh): from 8 s (bands at 8 k-points) to 24 s (bands at 124 k-points) on 16 vCPUs (AMD EPYC), summing to 78 s.", "Gaussian-process model of a hybrid's correction to the bands, 4 runs: 1 to 2 s each on 4 vCPUs (AMD EPYC), summing to 7 s.", "HSE06+SOC single point with band energies, 3 runs (14 atoms, 3×3×3 k-mesh, light settings): from 56 s (bands at 12 k-points) to 63 s (bands at 18 k-points) on 16 vCPUs (AMD EPYC), summing to 3.0 min.", "HSE06+SOC single point with band energies, 2 runs (14 atoms, 3×3×3 k-mesh, bands at 121 k-points, light settings): 17 to 19 min each on 16 vCPUs (Intel Xeon).", "BoltzTraP2, band interpolation and Boltzmann transport, 2 runs (14 atoms, 12 bands): 31 s (208 irreducible k-points) and 40 s (176 irreducible k-points) on 4 vCPUs (AMD EPYC).", "BoltzTraP2, band interpolation and search for valleys (14 atoms, 12 bands, 176 irreducible k-points): 3 s on 4 vCPUs (AMD EPYC).", "Together these used 11 vCPU-hours."]}}